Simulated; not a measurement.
{"formula": "C3H6BrLiN2", "space_group": "P2_1/c", "property": "effective masses", "method": {"name": "r²SCAN+rVV10 without spin–orbit coupling or phonons, as the bare bands' conductivity masses, averaged over each edge's carriers at 300 K", "program": "The DFT code and BoltzTraP2 26.3.1"}, "notes": ["A carrier's mass is the harmonic mean over directions.", "The distance to the next band is the least at one k-point, among the states within 0.1 eV of the edge.", "Coordinates of k are in the reciprocal axes of the conventional cell.", "The remaining notes are on the crystal's structure and ground state.", "The gap in r²SCAN+rVV10 is typically 20 to 30% too narrow, by our tests."], "caution": "Some of these results are doubtful; see the notes after them.", "values": {"electron_mass_mₑ": 3.6, "electron_masses_by_direction_mₑ": {"at 30° from the normal to the bc plane": 2.7, "along b": 3.8, "at 6° from [10−1]": 4.8}, "electron_density_of_states_mass_mₑ": 4.0, "effective_density_of_conduction_states_at_300_K_per_cm3": 2e+20, "conduction_bottom_at": "near k = (0.04, 0, 0.12)", "distance_to_the_next_conduction_band_eV": 0.0, "hole_mass_mₑ": 3.4, "hole_masses_by_direction_mₑ": {"along b": 1.9, "at 4° from the normal to the bc plane": 4.7, "at 4° from c": 7.2}, "hole_density_of_states_mass_mₑ": 4.8, "effective_density_of_valence_states_at_300_K_per_cm3": 2.7e+20, "valence_top_at": "near k = (0.48, 0, 0.17)", "distance_to_the_next_valence_band_eV": 0.0}, "structure": {"cell": {"a": 4.132, "b": 17.246, "c": 8.595, "beta": 99.01}, "sites": [["Li", "4e", 0.2353, 0.061, 0.4328], ["C", "4e", 0.0141, 0.1331, 0.0062], ["C", "4e", 0.0771, 0.2354, 0.4198], ["C", "4e", 0.2937, 0.6846, 0.7485], ["N", "4e", 0.0804, 0.6991, 0.5986], ["N", "4e", 0.2093, 0.1755, 0.4339], ["H", "4e", 0.2058, 0.607, 0.4608], ["H", "4e", 0.1715, 0.6473, 0.8242], ["H", "4e", 0.1424, 0.0894, 0.9466], ["H", "4e", 0.1707, 0.1529, 0.1125], ["H", "4e", 0.358, 0.7397, 0.807], ["H", "4e", 0.5151, 0.6554, 0.7255], ["Br", "4e", 0.3112, 0.5078, 0.1977]], "relaxed_in": "r²SCAN+rVV10", "starting_structure": "a measured one from the Crystallography Open Database"}, "ground_state": {"method": "r²SCAN+rVV10", "program": "dft", "energy_above_hull_meV_per_atom": 216, "magnetic_order": "none"}, "notes_on_the_results": {"notes": ["The remaining notes are on the crystal's structure and ground state.", "Its volume ends 7% smaller than in the measured structure from which it began. The calculation leaves out thermal and zero-point expansion."], "on_the_method": {"known_error": "We have no test on bands as narrow as its electrons' and holes', whose masses depend strongly on the functional, and whose real carriers often hop as small polarons."}}, "run_times": {"this_property": ["r²SCAN+rVV10 single point with band energies, 7 runs (52 atoms, 20 k-points): from 6 s (bands at 2 k-points) to 47 s (bands at 320 k-points) on 16 vCPUs (AMD EPYC), summing to 3.0 min.", "BoltzTraP2, band interpolation and Boltzmann transport (52 atoms, 14 bands, 518 irreducible k-points): 33 s on 4 vCPUs (AMD EPYC).", "Together these used 50 vCPU-minutes."]}}